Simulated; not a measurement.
{"formula": "Rb3LiNp3S8", "space_group": "R-3m", "property": "band gap", "method": {"name": "HSE06, without phonons or spin–orbit coupling", "program": "dft", "known_error": "We have no test on such magnets, and in our tests on four magnetic dioxides of actinides HSE06 missed the measured gap by 0.3 eV on average."}, "notes": ["Whether the gap is direct is judged in the zone of the magnetic cell, which is twice as large as the crystal's primitive cell and folds its bands.", "Spin–orbit coupling, which is left out, splits a partly filled f shell, and may change this gap markedly.", "The remaining notes are on the crystal's structure and ground state.", "A partly filled 5f shell has several states in r²SCAN, and a calculation can end in one that is up to 0.1 eV per atom above the lowest, with another gap and another ranking of the magnetic orders.", "The ground state's moments on neptunium are the spins alone, without the orbital moments that spin–orbit coupling brings. The real moments on neptunium, and their order, may be quite different, or they may vanish.", "r²SCAN puts the filled 5f levels of neptunium too high and the empty ones too low, so the real gap may be much wider than r²SCAN's.", "r²SCAN+rVV10 can choose the wrong magnetic order, or give one to a crystal that really has none."], "caution": "The crystal's structure or ground state is in some doubt; see the notes after the results.", "values": {"band_gap_eV": 2.29, "gap_type": "indirect, but nearly direct", "least_direct_gap_eV": 2.31, "band_gap_with_spin_orbit_eV": null}, "structure": {"cell": {"a": 8.037, "c": 22.838}, "sites": [["Rb", "9d", 0.5, 0, 0.5], ["Li", "3a", 0, 0, 0], ["Np", "9e", 0.5, 0, 0], ["S", "6c", 0, 0, 0.2675], ["S", "18h", 0.1606, 0.8394, 0.6049]], "relaxed_in": "r²SCAN+rVV10", "starting_structure": "a calculated one from the Alexandria database"}, "ground_state": {"method": "r²SCAN+rVV10", "program": "dft", "energy_above_hull_meV_per_atom": 54, "band_gap_eV": 1.09, "band_gap_with_spin_orbit_eV": 0.97, "magnetic_order": "antiferromagnetic"}, "notes_on_the_results": {"notes": ["HSE06 with spin–orbit coupling isn't set up here for magnets. The change that the coupling makes in r²SCAN+rVV10 would leave a gap of 2.18 eV, but what it does to this partly filled shell there needn't hold in HSE06.", "The remaining notes are on the crystal's structure and ground state.", "In its magnetic order, a distortion strains the crystal by up to 0.2% and shifts atoms by up to 0.01 Å, which is averaged out in the structure that is given."]}, "run_times": {"this_property": ["HSE06 single point with band energies, with its SCF unconverged, 2 runs (30 atoms, 8 k-points, bands at 4 k-points, spin-polarised): 4.4 to 5.4 min each on 32 vCPUs (Intel Xeon).", "PBEsol+U single point, 2 runs (30 atoms, 4 k-points, spin-polarised): 1.7 to 8.1 min each on 4 vCPUs (Intel Xeon).", "PBEsol+U search for the lowest filling of the orbitals (30 atoms, 4 k-points, spin-polarised, light settings): 17 min on 4 vCPUs (Intel Xeon).", "HSE06 single point with band energies (30 atoms, 8 k-points, bands at 4 k-points, spin-polarised): 23 min on 32 vCPUs (Intel Xeon).", "Together these used 19 vCPU-hours."]}}